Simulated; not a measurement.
{"formula": "Y4FeSb", "space_group": "C2/c", "property": "Mössbauer parameters", "of": {"nucleus": "121Sb"}, "method": {"name": "r²SCAN", "program": "dft", "known_error": "In our tests its isomer shifts missed 16 measured ones by 0.5 mm/s on average, and its quadrupole couplings missed 83 measured ones of various elements, three of them Sb's, by 10% in the median."}, "notes": ["The parameters are for atoms at rest. Velocities are for the γ ray of 37.13 keV. The coupling is eQVzz, for the ground level's tabulated quadrupole moment Q of −543 mb (Stone, IAEA, INDC(NDS)-0833, 2021).", "The hyperfine field rests on the calculated magnetic order, leaves out its orbital and dipolar parts, and isn't given as a value. At Sb in Pd₂MnSb it was 15% too large (Phys. Rev. C 13, OSTI 7362589).", "The isomer shift is against InSb, from the density at the nucleus by a straight line that is fitted to the measured shifts of 16 sites. In our tests that line put InSb itself at +0.47 mm/s, and not at zero. How well it ranks similar crystals hasn't been tested.", "Spin–orbit coupling is left out, which can move the gradients at and beside Sb. In our tests it moved some heavy elements' by next to nothing, and Bi's in Bi₂Se₃ by over half.", "The gradients are those of the magnetic state, whose order, uneven filling of the orbitals or slight distortion can give a site a gradient or an asymmetry that the structure's symmetry forbids.", "The remaining notes are on the crystal's structure and ground state.", "r²SCAN puts the magnetic metals Cr, Fe and Co too low in energy beside many of their compounds, so one that has been made can seem unstable, most of all where that element is among its competing phases.", "r²SCAN can give a metal moments that are too large, or that the real one lacks, and can choose the wrong order."], "structure": {"cell": {"a": 8.991, "b": 13.46, "c": 6.124, "beta": 116.49}, "sites": [["Y", "8f", 0.1131, 0.1742, 0.0755], ["Y", "8f", 0.2181, 0.4295, 0.3257], ["Fe", "4e", 0, 0.9994, 0.25], ["Sb", "4e", 0, 0.6259, 0.25]], "relaxed_in": "r²SCAN", "starting_structure": "a calculated one from the Alexandria database"}, "values": {"sites": {"Sb": {"isomer_shift_mm_per_s": 1.44, "quadrupole_coupling_mm_per_s": -4.66, "Vzz_1e21_V_per_m2": 10.6, "asymmetry": 0.01, "Vzz_axis": "at 72° to its shortest bond (to Y)", "contact_hyperfine_field_T": null}}}, "ground_state": {"method": "r²SCAN", "program": "dft", "energy_above_hull_meV_per_atom": 104, "magnetic_order": "antiferromagnetic"}, "notes_on_the_results": {"notes": ["At Sb the calculation gives a contact hyperfine field of size 4.6 T.", "By Löwdin's projections, Sb's valence shell holds 1.53 s and 3.95 p electrons, of which the p orbital along the axis of Vzz holds 1.29 electrons, and the two across it 1.33 each on average. These counts move charge from anions to cations, so they compare only between sites with like neighbours, and to about 0.03 electron. In our tests an imbalance of under 0.2 electron followed the gradient poorly. In a few test crystals an s electron was worth about −19 mm/s of shift, and a p electron +1."]}, "run_times": {"this_property": ["r²SCAN single point with electric field gradients, 2 runs (24 atoms, spin-polarised): 5.0 min (144 k-points) and 8.4 min (288 k-points) on 16 vCPUs (AMD EPYC).", "r²SCAN single point (24 atoms, 144 k-points, spin-polarised): 5.2 min on 16 vCPUs (AMD EPYC).", "Together these used 5.0 vCPU-hours."]}}